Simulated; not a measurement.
{"formula": "Nb14ZnSn", "space_group": "P4/mmm", "property": "Bader charges", "method": {"name": "r²SCAN, with Bader's analysis of the density", "program": "our DFT code", "known_error": "In our tests on over 100 crystals, our DFT code's and VASP's mean charges of an element differed by 0.01 e in the median, and by about 0.3 e at most, in perchlorates, where our DFT code's match a calculation with all the electrons."}, "notes": ["Sites are numbered by element in the order of the structure's list, and are given only where an element's atoms differ by 0.05 e or more.", "A Bader charge is not an oxidation state: in a salt it's usually smaller, and in an alloy it also counts how the atoms share the space.", "Our own script averages the atoms' charges, and gives any maximum of the density on a bond between two like atoms of a non-metal or metalloid to those atoms.", "Electrons between the atoms, as in an electride, count as an atom's unless the density has a maximum there.", "The values leave out spin–orbit coupling."], "values": {"mean_charges_e": {"Nb": 0.11, "Zn": -0.62, "Sn": -0.92}, "charges_of_unlike_sites_e": {"Nb1": -0.19, "Nb2": -0.05, "Nb3": 0.03, "Nb4": 0.15, "Nb5": 0.18}, "mean_basin_volumes_Å3": {"Nb": 17.8, "Zn": 16.8, "Sn": 22.8}}, "structure": {"cell": {"a": 6.628, "c": 6.576}, "sites": [["Nb", "1a", 0, 0, 0], ["Nb", "1c", 0.5, 0.5, 0], ["Nb", "2e", 0, 0.5, 0.5], ["Nb", "2f", 0, 0.5, 0], ["Nb", "8r", 0.2457, 0.2457, 0.2415], ["Zn", "1b", 0, 0, 0.5], ["Sn", "1d", 0.5, 0.5, 0.5]], "relaxed_in": "r²SCAN", "starting_structure": "a calculated one from the Alexandria database"}, "ground_state": {"method": "r²SCAN", "program": "our DFT code", "energy_above_hull_meV_per_atom": 67, "magnetic_order": "none"}, "run_times": {"this_property": ["Our DFT code, r²SCAN single point with Bader charges (16 atoms, 686 k-points): 27 s on 16 vCPUs (AMD EPYC)."]}}